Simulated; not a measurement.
{"formula": "PuCoC2", "space_group": "Amm2", "property": "altermagnetism and spin splitting", "method": {"name": "r²SCAN", "program": "dft", "known_error": "Its classing of a given order agreed with a second analysis for all 137 antiferromagnets in our tests, so it is as sure as the calculated order and structure."}, "notes": ["These values belong to the calculated collinear order, which may well not be the real one, and another order would have others.", "In the calculated order, spins are opposed in all of the Pu–Pu pairs at 3.67 Å and in none at 3.72 Å. The real crystal's pattern can be another.", "The values leave out spin–orbit coupling.", "The remaining notes are on the crystal's structure and ground state.", "The crystal lies 6 meV per atom above another structure of this formula, one built by analogy with a form of CeCoC₂, in space group Cc.", "A real form can lie above another if it is made at high pressure or temperature. DFT can also misrank two forms, as r²SCAN puts rutile above anatase, and hcp Co above bcc.", "r²SCAN puts the magnetic metals Cr, Fe and Co too low in energy beside many of their compounds, so one that has been made can seem unstable, most of all where that element is among its competing phases.", "A partly filled 5f shell has several states in r²SCAN, and a calculation can end in one that is up to 0.1 eV per atom above the lowest, with another gap and another ranking of the magnetic orders. In our tests, r²SCAN's volumes for metals with moments on plutonium ran from 6% too small to 10% too large.", "The moments on plutonium are the spins alone, without the orbital moment, which opposes the spin and is usually as large or larger. The real moments on plutonium, and their order, may be quite different, and in many such metals they vanish. With five 5f electrons plutonium's real moment is about 1 μB at most, and with six it is zero, so a larger spin here doesn't mean a larger real moment.", "DFT can miss strong correlation in the 5f bands of plutonium, so the real states at the Fermi level may be quite different.", "r²SCAN can give a metal moments that are too large, or that the real one lacks, and can choose the wrong order."], "caution": "The crystal's structure or ground state is in some doubt; see the notes after the results.", "structure": {"cell": {"a": 3.672, "b": 4.561, "c": 5.873}, "sites": [["Pu", "2a", 0, 0, 0], ["Co", "2b", 0.5, 0, 0.3854], ["C", "4e", 0.5, 0.1534, 0.6937]], "relaxed_in": "r²SCAN", "starting_structure": "a calculated one from the Materials Project"}, "values": {"is_altermagnet": false, "largest_spin_moment_within_a_sphere_μB": 4.48}, "ground_state": {"method": "r²SCAN", "program": "dft", "energy_above_hull_meV_per_atom": 6, "magnetic_order": "antiferromagnetic"}, "notes_on_the_results": {"notes": ["It isn't an altermagnet, since a translation takes one spin's atoms to the other's, which makes the two spins' bands the same at every k-point. None of the orders that were searched is one.", "The remaining notes are on the crystal's structure and ground state.", "Spin–orbit coupling takes the ground state's density of states at the Fermi level from 0.32 to 0.70 per eV per atom. So large a change may come from a sharp peak, and is then unreliable."]}}